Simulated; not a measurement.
{"material": "amorphous SiO₂/largely crystalline HfO₂ with an oxide layer of 75% Dy and 25% Gd", "family": "dipole layers between amorphous silica and largely crystalline hafnia", "design": {"dopant": "Gd", "codopant": "Dy", "share": 75}, "added_cations_1e14_per_cm2": {"Dy": 5.44, "Gd": 1.81}, "method": "Learned potentials made this structure. NEP89 quenched the two films, and PET-MAD relaxed them, and then, with every mass set to 25 u, melted the middle of the stack at 5000 K, held it at 3200 K for 4.5 ps, cooled it to 1400 K in 9 ps and then to 100 K, and relaxed it. r²SCAN in VASP at 420 eV (PAW, Γ point, dipole correction) then relaxed it for up to 12 steps, towards 0.12 eV/Å. Atoms tagged 0 stayed where the potentials put them, and those tagged 2 moved as one body. A threshold shift is the vacuum step of a blank, which is the same stack with a layer of HfO₂, less this stack's. The learned potential is poor for open 4f shells, so it melted Y in place of Dy, and only the DFT relaxation tells the two apart. There Dy is trivalent, with its 4f electrons held in the core, so their levels are left out of the gap. The learned potential is poor for open 4f shells, so it melted Y in place of Gd, and only the DFT relaxation tells the two apart. There Gd is trivalent, with its 4f electrons held in the core, so their levels are left out of the gap. Our DFT code has no PAW file of Eu, Gd or Yb with 4f in the core, so VASP calculated these cells. The undoped ones are our DFT code's.", "check_against_measurements": "This method missed its check: for six elements, differences between mean shifts were 0.32 V off, where 0.25 was allowed and predicting no change gives 0.44. That supports a large change's direction, and not its size. The other quantities are unchecked. Measured with Dy alone, in other stacks: about −0.25 V from a 1 nm cap, of which an unknown share reached the interface (Van Elshocht et al., Journal of Vacuum Science and Technology B 27, 209, 2009). Measured with Gd alone, in other stacks: about −0.35 V from a cap of unknown dose, though +0.11 V without the gate's silicon overlayer (Caraveo-Frescas et al., Applied Physics Letters, 2012).", "limits": "There is no silicon channel, gate metal or fixed charge, and the layer was put at the interface by hand. The potentials have no explicit long-range electrostatics. PET-MAD's energies favour large dipoles more than r²SCAN's do, so it probably exaggerates differences between layers. The slab's free faces can set its gap. The melt's height is fixed by an assumed volume for each oxide, which the added thickness mostly repeats.", "note": "This is one small glass. Its step scatters from glass to glass by 0.6 to 1.2 V, depending on the layer, so only the mean of many is a prediction. A state's shares are of its weight inside VASP's PAW spheres, and another division would give other shares.", "caution": "Some of these results are doubtful; see the notes after them.", "zero_of_the_shifts": "The blank only adds HfO₂ to HfO₂, which should shift nothing, yet its vacuum step lies 0.26 ± 0.05 V from that of the stack with no layer, for an unknown cause. So the zero of these shifts is unsure by about that much, and those from the blank were mostly more negative than the measured ones.", "threshold_shift_of_all_cells_V": {"mean": -0.451, "standard_error": 0.075, "cells": 128, "mean_from_the_stack_with_no_layer": -0.186}, "r2SCAN": {"vacuum_step_hafnia_less_silica_eV": -1.744, "slab_gap_eV": 4.434, "highest_filled_state_shares": {"O": 0.91, "Si": 0.0, "Hf": 0.0, "Dy": 0.08, "Gd": 0.01}, "lowest_empty_state_shares": {"O": 0.21, "Si": 0.0, "Hf": 0.7, "Dy": 0.08, "Gd": 0.01}, "threshold_shift_V": 0.321, "largest_force_left_eV_per_angstrom": 0.068, "dopants": {"Dy": {"effective_coordination_number": 5.49, "oxygen_bond_angstrom": 2.268, "share_of_its_oxygens_on_Si": 0.5, "share_of_its_oxygens_on_Hf": 0.64}, "Gd": {"effective_coordination_number": 5.53, "oxygen_bond_angstrom": 2.31, "share_of_its_oxygens_on_Si": 0.45, "share_of_its_oxygens_on_Hf": 0.55}}, "Si_O_Si_bridges": 40, "oxygens_on_one_Si": 16, "O_O_bonds": 0}, "structure_from_the_learned_potentials": {"cell_angstrom": [10.5, 10.5, 29.0], "elements": "O O Si O O O O O O Si Si O Si Si Si O O O Si O O O Si O O O Si Si O O Si O O O Si O Si O O Si O O O O O Si O Si O Si Si O O Si Si Si O O O O O Si O O O O Si Si O O O O Hf Hf O Hf O O Hf O Hf O O Hf Hf O Hf O Hf O O O O O O Hf O O O O O Hf O Hf O O Hf Hf O O Hf O O O O O O O O O Hf O O O O Hf O O Hf Hf Hf O O Hf O Hf Hf O O O O O Hf O O O O Dy O Dy Dy O O Dy O O O Gd O Dy O Dy Gd O", "tags": "10000100011111010100010000011110100100011101110110011100100100010010101011121212111122212122221111112211112121212221212212112212111122222222112211111111111111111111", "positions_angstrom": [[5.373, 4.415, 10.273], [2.27, 1.735, 8.52], [4.449, 5.534, 6.322], [8.019, 7.15, 5.33], [8.524, 3.012, 6.554], [0.226, 4.564, 10.678], [5.318, 6.712, 5.582], [0.569, 9.319, 8.77], [6.514, 10.289, 7.82], [2.929, 1.589, 10.056], [0.344, 8.15, 12.031], [5.658, 8.892, 9.752], [6.734, 2.832, 18.007], [0.462, 0.692, 11.459], [6.81, 8.898, 8.638], [0.619, 1.398, 12.939], [5.598, 1.404, 5.957], [8.318, 9.029, 9.266], [6.651, 0.181, 6.222], [6.735, 7.722, 7.528], [9.37, 0.597, 7.974], [1.791, 8.136, 12.823], [8.494, 4.187, 7.667], [1.124, 5.967, 8.446], [9.398, 8.479, 7.021], [2.342, 7.92, 7.299], [1.857, 1.486, 6.932], [9.724, 3.331, 10.325], [4.403, 0.817, 10.304], [7.808, 6.908, 14.777], [0.092, 2.257, 14.244], [7.057, 4.287, 8.367], [4.194, 6.723, 12.954], [2.818, 5.676, 6.228], [5.484, 4.293, 8.712], [8.46, 3.291, 11.415], [4.62, 2.615, 6.455], [8.17, 0.663, 5.785], [8.886, 5.684, 7.251], [4.284, 9.698, 10.067], [10.399, 9.693, 11.648], [9.76, 7.593, 13.098], [1.88, 10.378, 6.7], [3.711, 8.843, 11.282], [10.265, 1.784, 10.501], [1.049, 5.889, 10.094], [4.791, 5.529, 7.918], [9.35, 7.443, 14.658], [1.994, 0.554, 10.983], [1.972, 9.331, 7.934], [1.638, 6.504, 6.979], [10.076, 1.211, 15.348], [6.843, 2.357, 16.458], [8.12, 2.831, 12.971], [9.27, 1.555, 6.65], [6.573, 7.714, 5.908], [0.285, 7.216, 10.716], [0.367, 1.914, 6.373], [4.869, 4.063, 5.723], [9.483, 3.396, 13.835], [4.868, 2.918, 8.056], [9.285, 6.987, 6.368], [3.149, 9.836, 8.926], [8.022, 1.287, 13.4], [9.59, 3.572, 8.695], [6.321, 9.27, 5.435], [3.431, 8.148, 12.698], [9.541, 9.507, 8.277], [2.976, 2.821, 11.103], [3.066, 2.214, 6.135], [2.507, 5.901, 10.69], [0.346, 6.641, 5.977], [4.879, 4.693, 19.524], [8.513, 4.685, 19.499], [10.198, 0.871, 19.957], [3.184, 0.999, 22.133], [1.389, 0.849, 17.903], [8.434, 10.091, 21.654], [4.808, 10.05, 19.477], [6.683, 7.686, 23.667], [10.153, 2.181, 18.135], [9.739, 3.594, 16.686], [10.203, 6.078, 20.006], [4.364, 10.111, 15.623], [10.184, 6.247, 22.144], [3.18, 4.873, 23.618], [8.437, 3.582, 23.24], [5.266, 8.318, 18.687], [4.935, 8.834, 23.238], [6.69, 0.266, 19.86], [1.435, 7.363, 21.852], [4.932, 2.118, 21.847], [4.934, 7.365, 21.849], [3.182, 10.123, 23.601], [1.211, 8.62, 17.79], [8.567, 10.087, 19.429], [1.476, 6.052, 17.945], [1.493, 3.323, 17.898], [10.248, 8.825, 19.875], [8.286, 8.377, 18.382], [10.182, 7.685, 23.667], [3.184, 6.246, 22.144], [3.146, 0.835, 19.966], [1.516, 4.698, 19.541], [3.848, 3.196, 16.573], [10.244, 3.598, 19.651], [6.683, 6.249, 22.141], [3.231, 2.128, 18.139], [10.188, 2.432, 23.661], [4.901, 1.34, 14.64], [8.434, 8.837, 23.239], [3.834, 8.056, 16.322], [8.439, 4.841, 21.661], [1.438, 2.117, 21.842], [1.429, 10.088, 21.654], [8.102, 2.623, 18.891], [6.686, 10.129, 23.61], [9.521, 8.885, 15.399], [4.939, 10.09, 21.655], [10.189, 4.875, 23.618], [1.408, 9.997, 19.519], [3.184, 2.429, 23.667], [6.713, 5.895, 20.031], [4.587, 5.885, 17.987], [4.93, 4.839, 21.662], [4.933, 3.582, 23.242], [8.781, 5.911, 17.872], [6.684, 4.876, 23.612], [3.284, 7.425, 18.167], [5.233, 3.363, 15.128], [10.135, 7.395, 18.456], [3.168, 6.038, 20.032], [8.432, 7.366, 21.85], [10.186, 0.998, 22.134], [6.684, 2.435, 23.663], [1.434, 8.832, 23.238], [6.684, 1.0, 22.135], [3.186, 7.683, 23.67], [10.183, 10.127, 23.609], [8.435, 2.117, 21.847], [3.039, 8.818, 19.631], [3.198, 3.536, 19.662], [1.437, 3.581, 23.24], [1.434, 4.837, 21.659], [10.176, 6.186, 15.352], [2.488, 0.216, 15.028], [6.769, 4.469, 18.118], [0.808, 10.038, 16.106], [1.45, 3.032, 14.641], [8.2, 4.764, 15.504], [3.928, 4.778, 11.695], [5.951, 5.278, 15.629], [4.214, 9.033, 13.816], [5.522, 7.287, 14.717], [6.284, 9.33, 15.588], [3.979, 3.696, 13.66], [4.274, 0.335, 17.596], [3.009, 1.766, 13.387], [9.026, 0.451, 17.616], [7.921, 0.324, 15.425], [6.995, 3.698, 13.773], [6.666, 6.868, 17.932], [1.109, 4.624, 16.158], [5.342, 2.61, 18.834]]}, "structure_after_r2SCAN": {"cell_angstrom": [10.5, 10.5, 29.0], "elements": "O O Si O O O O O O Si Si O Si Si Si O O O Si O O O Si O O O Si Si O O Si O O O Si O Si O O Si O O O O O Si O Si O Si Si O O Si Si Si O O O O O Si O O O O Si Si O O O O Hf Hf O Hf O O Hf O Hf O O Hf Hf O Hf O Hf O O O O O O Hf O O O O O Hf O Hf O O Hf Hf O O Hf O O O O O O O O O Hf O O O O Hf O O Hf Hf Hf O O Hf O Hf Hf O O O O O Hf O O O O Dy O Dy Dy O O Dy O O O Gd O Dy O Dy Gd O", "tags": "10000100011111010100010000011110100100011101110110011100100100010010101011121212111122212122221111112211112121212221212212112212111122222222112211111111111111111111", "positions_angstrom": [[5.411, 4.451, 10.271], [2.27, 1.735, 8.52], [4.449, 5.534, 6.322], [8.019, 7.15, 5.33], [8.524, 3.012, 6.554], [0.203, 4.653, 10.674], [5.318, 6.712, 5.582], [0.569, 9.319, 8.77], [6.514, 10.289, 7.82], [2.978, 1.672, 10.018], [0.266, 8.289, 11.928], [5.665, 8.907, 9.762], [6.703, 3.202, 17.839], [0.476, 0.816, 11.424], [6.81, 8.898, 8.638], [0.54, 1.502, 12.91], [5.598, 1.404, 5.957], [8.319, 9.026, 9.264], [6.651, 0.181, 6.222], [6.735, 7.722, 7.528], [9.37, 0.597, 7.974], [1.686, 8.279, 12.777], [8.494, 4.187, 7.667], [1.124, 5.967, 8.446], [9.398, 8.479, 7.021], [2.342, 7.92, 7.299], [1.857, 1.486, 6.932], [9.718, 3.415, 10.304], [4.419, 0.848, 10.278], [7.724, 7.229, 14.724], [0.05, 2.513, 14.114], [7.057, 4.287, 8.367], [4.07, 6.879, 12.983], [2.818, 5.676, 6.228], [5.484, 4.293, 8.712], [8.404, 3.396, 11.298], [4.62, 2.615, 6.455], [8.17, 0.663, 5.785], [8.886, 5.684, 7.251], [4.292, 9.728, 10.045], [10.389, 9.828, 11.505], [9.598, 7.853, 12.955], [1.88, 10.378, 6.7], [3.643, 8.854, 11.201], [10.294, 1.896, 10.469], [1.014, 5.97, 10.084], [4.791, 5.529, 7.918], [9.259, 7.755, 14.534], [2.043, 0.713, 11.043], [1.972, 9.331, 7.934], [1.638, 6.504, 6.979], [10.039, 1.552, 15.297], [6.819, 2.707, 16.298], [8.057, 3.019, 12.86], [9.27, 1.555, 6.65], [6.573, 7.714, 5.908], [0.213, 7.296, 10.659], [0.367, 1.914, 6.373], [4.869, 4.063, 5.723], [9.428, 3.622, 13.673], [4.868, 2.918, 8.056], [9.285, 6.987, 6.368], [3.149, 9.836, 8.926], [7.968, 1.492, 13.339], [9.59, 3.572, 8.695], [6.321, 9.27, 5.435], [3.33, 8.301, 12.657], [9.541, 9.507, 8.277], [3.039, 2.978, 10.962], [3.066, 2.214, 6.135], [2.458, 6.051, 10.701], [0.346, 6.641, 5.977], [4.864, 5.096, 19.275], [8.479, 5.1, 19.26], [10.168, 1.28, 19.722], [3.154, 1.444, 21.868], [1.346, 1.215, 17.673], [8.403, 10.536, 21.389], [4.774, 10.453, 19.242], [6.652, 8.131, 23.402], [10.116, 2.568, 17.905], [9.716, 3.978, 16.484], [10.158, 6.502, 19.765], [4.35, 10.382, 15.475], [10.153, 6.692, 21.879], [3.149, 5.317, 23.352], [8.406, 4.027, 22.975], [5.224, 8.718, 18.486], [4.904, 9.278, 22.973], [6.655, 0.677, 19.606], [1.404, 7.808, 21.586], [4.902, 2.562, 21.582], [4.904, 7.81, 21.584], [3.151, 10.568, 23.336], [1.204, 8.983, 17.598], [8.53, 10.476, 19.217], [1.442, 6.434, 17.729], [1.454, 3.686, 17.693], [10.218, 9.232, 19.627], [8.246, 8.777, 18.182], [10.152, 8.13, 23.402], [3.153, 6.691, 21.879], [3.111, 1.256, 19.727], [1.478, 5.095, 19.296], [3.793, 3.532, 16.363], [10.209, 4.03, 19.388], [6.652, 6.694, 21.876], [3.177, 2.512, 17.932], [10.157, 2.877, 23.395], [4.918, 1.581, 14.517], [8.403, 9.281, 22.974], [3.806, 8.369, 16.16], [8.408, 5.286, 21.396], [1.407, 2.561, 21.577], [1.399, 10.533, 21.388], [8.089, 3.032, 18.698], [6.656, 10.573, 23.345], [9.473, 9.201, 15.257], [4.909, 10.534, 21.39], [10.158, 5.32, 23.353], [1.371, 10.395, 19.287], [3.153, 2.874, 23.402], [6.683, 6.343, 19.781], [4.56, 6.28, 17.754], [4.899, 5.284, 21.396], [4.903, 4.027, 22.977], [8.737, 6.312, 17.645], [6.654, 5.32, 23.347], [3.239, 7.806, 18.011], [5.218, 3.619, 14.959], [10.088, 7.793, 18.221], [3.138, 6.47, 19.786], [8.402, 7.81, 21.584], [10.155, 1.442, 21.869], [6.653, 2.88, 23.398], [1.404, 9.277, 22.973], [6.653, 1.445, 21.87], [3.156, 8.128, 23.405], [10.153, 10.571, 23.344], [8.405, 2.561, 21.582], [3.011, 9.247, 19.424], [3.171, 3.976, 19.403], [1.406, 4.026, 22.975], [1.404, 5.282, 21.394], [10.125, 6.511, 15.171], [2.485, 0.463, 14.879], [6.728, 4.846, 17.94], [0.786, 10.361, 15.913], [1.418, 3.298, 14.428], [8.152, 5.065, 15.322], [3.949, 4.968, 11.617], [5.906, 5.519, 15.439], [4.142, 9.277, 13.676], [5.444, 7.538, 14.616], [6.245, 9.578, 15.495], [3.95, 3.901, 13.517], [4.23, 0.711, 17.386], [2.999, 1.953, 13.223], [8.946, 0.841, 17.442], [7.872, 0.593, 15.346], [6.944, 3.933, 13.613], [6.64, 7.303, 17.686], [1.136, 4.974, 15.898], [5.294, 2.996, 18.638]]}, "notes_on_the_results": {"known_limit": "Where our DFT code holds a lanthanide's 4f shell in the core, it uses pslibrary's PAW files with an added f projector. That projector was set by agreement with VASP, so a repeat in VASP isn't wholly independent. "}, "run_times": ["melt and quench of 2 cells with the learned potential PET-MAD, 64 runs (164 atoms): 3,601 to 6,739 s each on 4 vCPUs (AMD EPYC).", "r²SCAN relaxation in VASP, 128 runs (164 atoms): 1,107 to 6,938 s each on 16 vCPUs (AMD EPYC, Intel Xeon).", "HSE06 single point in VASP, 4 runs (164 atoms): 1,391 to 2,169 s each on 16 vCPUs (AMD EPYC, Intel Xeon)."]}